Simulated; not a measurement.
{"formula": "CaCuIrO5", "space_group": "P-1", "property": "magnetic ground state among collinear orders", "method": {"name": "r²SCAN+U (U = 3 eV on Cu)", "program": "dft", "known_error": "It can choose the wrong order, or give one to a crystal that really has none, and on three antiferromagnets of divalent Cu in our tests, r²SCAN with a U made the strongest coupling 1.3 to 1.9 times the measured one. Its competing phases and elements may have used any of our builds. Put on one zero, their energies agreed within 0.13 meV per atom in nine of ten, but about one magnetic run in fifty ended in another state."}, "notes": ["The moments are spins alone, and a site's is that within a sphere whose radius is about 0.4 of its atom's shortest bond. That holds only a third to three quarters of a 4d or 5d ion's spin.", "A label such as Ir2 counts that element's sites, in the structure's order.", "The values with spin–orbit coupling rest on a further run, with no atom moved and the spins started along c. All the others leave it out.", "The ground state's band edges weren't searched for again with spin–orbit coupling, so its gap with that may be too wide. The ground state's two gaps alone don't show whether spin–orbit coupling has inverted the bands.", "The magnetic orders were compared without spin–orbit coupling, which is strong on Ir, and can change which is lowest.", "Where Cu is beyond divalent, the gap and the moments can be false: r²SCAN with a U gave both to LaCuO₃, whose films are paramagnetic metals (Wang et al., arXiv:2504.07369, 2025).", "With a U, an order of the d orbitals can distort a crystal far more than it really does."], "caution": "Some of these results are doubtful; see the notes after them.", "structure": {"cell": {"a": 5.272, "b": 5.802, "c": 7.149, "alpha": 106.86, "beta": 94.99, "gamma": 111.86}, "sites": [["Ca", "2i", 0.3385, 0.6712, 0.2127], ["Cu", "2i", 0.3849, 0.7458, 0.7504], ["Ir", "1a", 0, 0, 0], ["Ir", "1b", 0, 0, 0.5], ["O", "2i", 0.0792, 0.7012, 0.8844], ["O", "2i", 0.1609, 0.9998, 0.2566], ["O", "2i", 0.2646, 0.8565, 0.5531], ["O", "2i", 0.2771, 0.3391, 0.6216], ["O", "2i", 0.3762, 0.2401, 0.0178]], "relaxed_in": "r²SCAN+U (U = 3 eV on Cu)", "starting_structure": "a calculated one from the Alexandria database"}, "values": {"magnetic_order": "antiferromagnetic", "kind_of_order_is_decided_in_this_method": true, "net_moment_μB_per_formula_unit": 0.0, "site_moments_μB": {"Cu": [0.59, -0.59], "Ir2": [0.31, -0.31], "Ir1": [1.01, -1.01], "O2": [0.12, -0.12], "O1": [0.11, -0.11], "O3": [0.06, -0.06], "O4": [0.25, -0.25], "O5": [0.22, -0.22]}, "with_spin_orbit": {"sizes_of_spin_moments_μB": {"Cu": 0.6, "Ir": {"from": 0.28, "to": 0.93}, "O": {"from": 0.06, "to": 0.22}}}, "without_it_on_the_same_k_points": {"sizes_of_spin_moments_μB": {"Cu": 0.59, "Ir": {"from": 0.31, "to": 1.01}, "O": {"from": 0.06, "to": 0.25}}}, "list_of_orders": [{"order": "the ground state's order (spins opposed in none of the Cu–Ir1 pairs at 3.11 Å, all at 3.30 Å, none of the Cu–Ir2 pairs at 3.57 Å and none at 3.79 Å)", "energy_meV_per_magnetic_atom": -48}, {"order": "spins opposed in none of the Cu–Ir1 pairs at 3.11 Å, all at 3.30 Å, none of the Cu–Ir2 pairs at 3.57 Å and all at 3.79 Å", "energy_meV_per_magnetic_atom": -45}, {"order": "spins opposed in none of the Cu–Ir1 pairs at 3.11 Å, all at 3.30 Å, all of the Cu–Ir2 pairs at 3.57 Å and none at 3.79 Å", "energy_meV_per_magnetic_atom": -38}, {"order": "Cu opposed to Ir (spins opposed in all of the Cu–Ir1 pairs at 3.11 Å, all at 3.30 Å, all of the Cu–Ir2 pairs at 3.57 Å and all at 3.79 Å)", "energy_meV_per_magnetic_atom": -26}, {"order": "parallel spins", "energy_meV_per_magnetic_atom": 0}]}, "ground_state": {"method": "r²SCAN+U", "program": "dft", "energy_above_hull_meV_per_atom": 41}, "notes_on_the_results": {"notes": ["By their coarse meshes of k-points, the list's energies can be several meV off.", "The crystal's relaxation began in space group C2/c with 16 atoms in the primitive cell, and didn't keep that symmetry.", "Spins are parallel out to 3.13 Å, and opposed in all of the Cu–Ir1 pairs at 3.29 Å and in none of the Cu–Ir2 pairs at 3.55 Å. The spins form alternating (1 0 −2) layers, 3.1 Å apart. The pairs that O bridges at over 140° are Cu–O–Ir at 3.79 Å (148°), all parallel.", "This is the lowest state found from 19 collinear starts. The list's distances and energies, per Cu or Ir atom, are from rougher runs with fewer k-points, on the structure relaxed from parallel spins. With the two compared states relaxed and with the full k-points, this state lies 56 meV per Cu or Ir atom below parallel spins. The list leaves out further states, from −37 up.", "The electrons with a U may settle in several states, and this is the lowest that a search found in this cell. The orbitals with a U have less symmetry than the starting structure, and the atoms were free to follow.", "The crystal has moments on Ir, which has no U, and in our tests on such compounds so narrow a gap in r²SCAN+U was typically a seventh of HSE06's."]}}